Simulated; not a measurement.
{"formula": "BAsO3", "space_group": "P2_1/c", "property": "Bader charges", "method": {"name": "r²SCAN+rVV10, with Bader's analysis of the density", "program": "our DFT code", "known_error": "In our tests on over 100 crystals, our DFT code's and VASP's mean charges of an element differed by 0.01 e in the median, and by about 0.3 e at most, in perchlorates, where our DFT code's match a calculation with all the electrons."}, "notes": ["A Bader charge is not an oxidation state: in a salt it's usually smaller, and in an alloy it also counts how the atoms share the space.", "Our own script averages the atoms' charges, and gives any maximum of the density on a bond between two like atoms of a non-metal or metalloid to those atoms.", "The remaining notes are on the crystal's structure and ground state.", "The gap in r²SCAN+rVV10 is typically 20 to 30% too narrow, by our tests."], "structure": {"cell": {"a": 6.453, "b": 4.891, "c": 8.257, "beta": 106.56}, "sites": [["B", "4e", 0.2085, 0.2431, 0.1276], ["As", "4e", 0.234, 0.6528, 0.3826], ["O", "4e", 0.0536, 0.0861, 0.1684], ["O", "4e", 0.2723, 0.4954, 0.1972], ["O", "4e", 0.31, 0.151, 0.0133]], "relaxed_in": "r²SCAN+rVV10", "starting_structure": "a calculated one from the Open Quantum Materials Database"}, "values": {"mean_charges_e": {"B": 2.42, "As": 1.91, "O": -1.44}, "mean_basin_volumes_Å3": {"B": 1.7, "As": 15.4, "O": 15.1}}, "ground_state": {"method": "r²SCAN+rVV10", "program": "our DFT code", "energy_above_hull_meV_per_atom": 44, "magnetic_order": "none"}, "run_times": {"this_property": ["Our DFT code, r²SCAN+rVV10 single point with Bader charges (20 atoms, 150 k-points): 15 s on 16 vCPUs (AMD EPYC)."]}}